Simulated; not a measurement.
{"material": "amorphous SiO₂/largely crystalline HfO₂ with an oxide layer of 75% Ba and 25% Sc", "family": "dipole layers between amorphous silica and largely crystalline hafnia", "design": {"dopant": "Ba", "codopant": "Sc", "share": 25}, "added_cations_1e14_per_cm2": {"Ba": 5.44, "Sc": 1.81}, "method": "Learned potentials made this structure. NEP89 quenched the two films, and PET-MAD relaxed them, and then, with every mass set to 25 u, melted the middle of the stack at 5000 K, held it at 3200 K for 4.5 ps, cooled it to 1400 K in 9 ps and then to 100 K, and relaxed it. r²SCAN at 500 eV (PAW, Γ point, dipole correction) then relaxed it for up to 12 steps, towards 0.12 eV/Å. Atoms tagged 0 stayed where the potentials put them, and those tagged 2 moved as one body. The undoped stacks' and crystalline oxides' values were calculated beforehand in the DFT code, with the same PAW files. A threshold shift is the vacuum step of a blank, which is the same stack with a layer of HfO₂, less this stack's.", "check_against_measurements": "This method missed its check: for six elements, differences between mean shifts were 0.32 V off, where 0.25 was allowed and predicting no change gives 0.44. That supports a large change's direction, and not its size. The other quantities are unchecked. No measured shift was compared for Ba. Measured with Sc alone, in other stacks: −0.05 V for a whole film of its oxide, with fixed charge taken out (Adachi et al., ECS Transactions 11(4), 157, 2007).", "limits": "There is no silicon channel, gate metal or fixed charge, and the layer was put at the interface by hand. The potentials have no explicit long-range electrostatics. PET-MAD's energies favour large dipoles more than r²SCAN's do, so it probably exaggerates differences between layers. The slab's free faces can set its gap. The melt's height is fixed by an assumed volume for each oxide, which the added thickness mostly repeats.", "note": "This is one small glass. Its step scatters from glass to glass by 0.6 to 1.2 V, depending on the layer, so only the mean of many is a prediction. A state's shares are as the DFT code divides it among the atoms, and another division would give other shares.", "zero_of_the_shifts": "The blank only adds HfO₂ to HfO₂, which should shift nothing, yet its vacuum step lies 0.26 ± 0.05 V from that of the stack with no layer, for an unknown cause. So the zero of these shifts is unsure by about that much, and those from the blank were mostly more negative than the measured ones.", "threshold_shift_of_all_cells_V": {"mean": -1.13, "standard_error": 0.088, "cells": 126, "mean_from_the_stack_with_no_layer": -0.873}, "r2SCAN": {"vacuum_step_hafnia_less_silica_eV": 0.486, "slab_gap_eV": 3.321, "highest_filled_state_shares": {"O": 0.96, "Si": 0.0, "Hf": 0.04, "Sc": 0.0, "Ba": 0.0}, "lowest_empty_state_shares": {"O": 0.68, "Si": 0.17, "Hf": 0.01, "Sc": 0.02, "Ba": 0.13}, "threshold_shift_V": -2.104, "largest_force_left_eV_per_angstrom": 0.119, "dopants": {"Ba": {"effective_coordination_number": 4.94, "oxygen_bond_angstrom": 2.652, "share_of_its_oxygens_on_Si": 0.56, "share_of_its_oxygens_on_Hf": 0.48}, "Sc": {"effective_coordination_number": 4.83, "oxygen_bond_angstrom": 2.061, "share_of_its_oxygens_on_Si": 0.38, "share_of_its_oxygens_on_Hf": 0.5}}, "Si_O_Si_bridges": 42, "oxygens_on_one_Si": 12, "O_O_bonds": 0}, "structure_from_the_learned_potentials": {"cell_angstrom": [10.5, 10.5, 29.0], "elements": "O O O O Si O Si O O O O O Si O O Si Si Si O Si Si O O O Si O Si O O Si O O O Si O O O O O Si Si O O Si O O O O O Si Si O O O O O O Si Si O Si O O O Si Si O O Si O O Si O O Hf Hf O O O O O O O O O Hf Hf O Hf O Hf Hf Hf Hf O O Hf O Hf O O O O O O O O Hf Hf O Hf Hf Hf O O O Hf O O O O O O Hf O Hf O O O O O O Hf Hf O O O Hf O O O O Hf Hf O Sc O O Ba Ba O O Ba O O Ba Ba O Ba Sc O", "tags": "10110000110111101011100100001110110111110001000101110100000011100101001011211212112221121211122221221211121222221122222121121111121221211112221211111111111111111", "positions_angstrom": [[3.288, 8.02, 10.201], [8.443, 6.073, 7.551], [6.174, 4.452, 11.755], [5.671, 9.849, 11.82], [9.724, 2.888, 8.033], [2.887, 0.908, 7.737], [4.263, 3.494, 6.705], [10.034, 6.24, 5.541], [0.881, 9.031, 9.847], [1.372, 7.051, 11.703], [4.219, 4.968, 6.038], [10.135, 6.313, 10.03], [3.38, 1.821, 8.991], [5.028, 6.025, 10.011], [1.099, 4.34, 11.481], [7.697, 0.242, 5.562], [4.968, 4.063, 16.401], [8.454, 5.959, 5.918], [4.321, 0.764, 9.797], [5.289, 3.059, 11.961], [8.019, 4.445, 16.039], [3.634, 6.554, 7.9], [2.22, 6.694, 5.735], [1.536, 2.05, 12.498], [1.938, 1.7, 6.651], [7.77, 4.581, 5.328], [6.352, 8.117, 5.822], [4.83, 7.526, 5.678], [6.538, 7.192, 11.808], [5.726, 0.366, 10.529], [7.686, 5.562, 9.96], [3.028, 2.708, 5.949], [8.922, 8.873, 8.839], [9.027, 5.6, 9.016], [8.655, 2.882, 6.845], [9.155, 2.019, 9.23], [4.919, 8.166, 13.766], [4.387, 2.547, 16.275], [2.127, 2.256, 9.97], [2.158, 3.046, 11.426], [7.491, 9.409, 8.205], [9.236, 10.458, 5.119], [0.541, 7.594, 7.636], [1.943, 8.449, 11.024], [6.641, 9.567, 5.09], [3.904, 3.24, 8.297], [10.012, 4.357, 8.667], [6.713, 10.08, 9.494], [6.643, 8.289, 7.405], [3.613, 6.576, 9.481], [6.373, 5.843, 10.894], [2.009, 9.552, 12.157], [7.672, 0.173, 7.196], [0.556, 9.393, 15.024], [0.144, 10.117, 7.404], [0.609, 8.67, 5.235], [5.844, 3.1, 6.534], [0.024, 8.908, 8.484], [0.727, 7.261, 6.036], [7.322, 1.73, 5.01], [1.03, 5.776, 10.704], [5.448, 2.508, 13.428], [2.326, 5.636, 9.758], [1.306, 0.767, 5.478], [0.179, 10.134, 5.773], [6.135, 8.516, 12.753], [0.671, 2.4, 7.451], [0.29, 4.07, 18.112], [3.73, 6.478, 6.302], [7.495, 7.1, 5.276], [3.746, 3.421, 11.555], [7.357, 3.101, 5.916], [7.578, 5.766, 19.478], [2.885, 3.388, 18.781], [7.445, 7.082, 23.562], [1.155, 3.685, 19.86], [10.232, 5.275, 20.326], [8.593, 1.832, 23.99], [3.854, 5.221, 16.121], [8.919, 3.584, 22.177], [6.472, 1.66, 18.227], [8.408, 9.048, 16.616], [3.343, 5.329, 23.987], [0.946, 3.58, 21.984], [0.906, 8.832, 23.942], [1.104, 10.493, 19.872], [8.298, 1.498, 17.291], [8.594, 8.83, 23.99], [9.171, 5.28, 18.506], [6.194, 3.584, 21.977], [3.694, 8.792, 18.529], [4.39, 1.969, 18.405], [1.118, 7.119, 19.842], [7.446, 3.582, 23.563], [3.349, 8.836, 23.986], [6.153, 8.834, 23.931], [4.785, 8.834, 22.456], [9.713, 0.524, 13.288], [10.037, 8.833, 22.468], [3.348, 1.833, 23.986], [5.21, 4.09, 18.018], [3.665, 3.582, 22.169], [0.413, 9.687, 18.141], [10.246, 8.867, 20.369], [7.353, 8.652, 19.467], [3.669, 7.083, 22.177], [10.102, 7.064, 18.412], [4.784, 1.834, 22.456], [7.448, 0.081, 23.563], [0.904, 1.834, 23.944], [10.036, 1.834, 22.469], [2.198, 3.581, 23.567], [6.363, 0.062, 19.678], [9.027, 4.003, 14.888], [8.918, 7.086, 22.172], [6.148, 5.333, 23.934], [2.198, 7.082, 23.567], [6.195, 7.081, 21.975], [0.947, 7.085, 21.983], [2.231, 5.425, 20.161], [3.668, 0.085, 22.17], [2.547, 0.628, 18.432], [5.053, 10.259, 18.09], [2.203, 0.082, 23.568], [2.324, 8.84, 20.04], [6.195, 7.033, 19.925], [10.263, 1.264, 16.588], [0.3, 1.836, 20.216], [4.903, 1.533, 20.272], [0.901, 5.337, 23.935], [5.023, 7.173, 18.216], [8.591, 5.335, 23.986], [4.782, 5.332, 22.458], [3.704, 5.392, 18.722], [6.152, 1.835, 23.93], [4.992, 8.89, 20.297], [7.665, 0.989, 15.45], [1.43, 10.428, 16.566], [2.472, 7.015, 18.248], [8.921, 0.082, 22.177], [0.947, 0.082, 21.987], [6.196, 0.082, 21.977], [9.08, 8.881, 18.478], [10.032, 5.336, 22.462], [7.394, 8.952, 13.704], [1.186, 0.297, 13.561], [8.289, 3.537, 17.385], [2.217, 1.064, 15.089], [8.082, 2.516, 13.234], [1.122, 3.349, 15.832], [8.372, 5.911, 16.624], [4.831, 5.558, 20.331], [10.257, 0.752, 10.757], [8.439, 0.327, 18.948], [6.128, 1.896, 11.041], [6.437, 7.447, 16.005], [4.956, 0.508, 14.952], [6.411, 4.406, 15.623], [2.673, 7.381, 14.853], [8.883, 9.929, 14.82], [3.072, 9.14, 16.548]]}, "structure_after_r2SCAN": {"cell_angstrom": [10.5, 10.5, 29.0], "elements": "O O O O Si O Si O O O O O Si O O Si Si Si O Si Si O O O Si O Si O O Si O O O Si O O O O O Si Si O O Si O O O O O Si Si O O O O O O Si Si O Si O O O Si Si O O Si O O Si O O Hf Hf O O O O O O O O O Hf Hf O Hf O Hf Hf Hf Hf O O Hf O Hf O O O O O O O O Hf Hf O Hf Hf Hf O O O Hf O O O O O O Hf O Hf O O O O O O Hf Hf O O O Hf O O O O Hf Hf O Sc O O Ba Ba O O Ba O O Ba Ba O Ba Sc O", "tags": "10110000110111101011100100001110110111110001000101110100000011100101001011211212112221121211122221221211121222221122222121121111121221211112221211111111111111111", "positions_angstrom": [[3.346, 8.064, 10.145], [8.443, 6.073, 7.551], [6.234, 4.495, 11.739], [5.735, 9.887, 11.814], [9.724, 2.888, 8.033], [2.887, 0.908, 7.737], [4.263, 3.494, 6.705], [10.034, 6.24, 5.541], [0.908, 9.04, 9.815], [1.416, 7.129, 11.667], [4.219, 4.968, 6.038], [10.187, 6.329, 10.006], [3.402, 1.821, 8.994], [5.088, 6.069, 9.993], [1.167, 4.401, 11.484], [7.697, 0.242, 5.562], [5.389, 4.132, 16.308], [8.454, 5.959, 5.918], [4.344, 0.768, 9.786], [5.387, 3.086, 11.961], [8.453, 4.533, 15.86], [3.634, 6.554, 7.9], [2.22, 6.694, 5.735], [1.593, 2.147, 12.515], [1.938, 1.7, 6.651], [7.77, 4.581, 5.328], [6.352, 8.117, 5.822], [4.83, 7.526, 5.678], [6.608, 7.236, 11.785], [5.76, 0.392, 10.523], [7.732, 5.602, 9.961], [3.028, 2.708, 5.949], [8.919, 8.85, 8.81], [9.056, 5.615, 9.018], [8.655, 2.882, 6.845], [9.164, 2.011, 9.221], [5.051, 8.203, 13.789], [4.789, 2.632, 16.193], [2.191, 2.303, 9.992], [2.238, 3.115, 11.445], [7.491, 9.409, 8.205], [9.236, 10.458, 5.119], [0.541, 7.594, 7.636], [2.011, 8.502, 10.976], [6.641, 9.567, 5.09], [3.904, 3.24, 8.297], [10.012, 4.357, 8.667], [6.708, 10.075, 9.472], [6.643, 8.289, 7.405], [3.667, 6.604, 9.48], [6.423, 5.885, 10.897], [2.132, 9.669, 12.022], [7.672, 0.173, 7.196], [0.846, 9.525, 15.031], [0.144, 10.117, 7.404], [0.609, 8.67, 5.235], [5.844, 3.1, 6.534], [0.024, 8.908, 8.484], [0.727, 7.261, 6.036], [7.322, 1.73, 5.01], [1.085, 5.832, 10.707], [5.629, 2.523, 13.406], [2.39, 5.662, 9.776], [1.306, 0.767, 5.478], [0.179, 10.134, 5.773], [6.222, 8.557, 12.745], [0.671, 2.4, 7.451], [0.767, 4.236, 17.931], [3.73, 6.478, 6.302], [7.495, 7.1, 5.276], [3.825, 3.462, 11.598], [7.357, 3.101, 5.916], [7.996, 6.005, 19.182], [3.319, 3.511, 18.703], [7.881, 7.216, 23.428], [1.564, 3.821, 19.718], [10.629, 5.402, 20.157], [9.029, 1.967, 23.856], [4.275, 5.301, 16.058], [9.355, 3.718, 22.043], [6.91, 1.813, 18.157], [8.705, 9.016, 16.502], [3.779, 5.463, 23.853], [1.382, 3.714, 21.85], [1.342, 8.966, 23.808], [1.458, 10.624, 19.748], [8.707, 1.632, 17.193], [9.03, 8.965, 23.856], [9.62, 5.412, 18.312], [6.63, 3.719, 21.843], [4.112, 8.948, 18.436], [4.808, 2.096, 18.328], [1.526, 7.249, 19.702], [7.882, 3.716, 23.429], [3.785, 8.97, 23.852], [6.589, 8.968, 23.797], [5.221, 8.969, 22.323], [9.921, 0.474, 13.189], [10.473, 8.967, 22.334], [3.784, 1.967, 23.852], [5.652, 4.205, 17.913], [4.101, 3.716, 22.035], [0.738, 9.836, 18.012], [10.645, 8.964, 20.228], [7.766, 8.816, 19.414], [4.105, 7.217, 22.043], [10.557, 7.19, 18.213], [5.22, 1.968, 22.322], [7.884, 0.215, 23.429], [1.34, 1.968, 23.811], [10.472, 1.968, 22.335], [2.634, 3.715, 23.433], [6.8, 0.209, 19.576], [9.396, 4.033, 14.677], [9.354, 7.22, 22.038], [6.584, 5.467, 23.8], [2.634, 7.216, 23.433], [6.631, 7.215, 21.841], [1.383, 7.219, 21.849], [2.645, 5.572, 20.013], [4.104, 0.219, 22.036], [2.905, 0.777, 18.334], [5.44, 10.444, 17.981], [2.639, 0.216, 23.434], [2.707, 8.97, 19.888], [6.602, 7.185, 19.802], [10.694, 1.504, 16.542], [0.688, 1.982, 20.08], [5.322, 1.667, 20.171], [1.337, 5.471, 23.801], [5.416, 7.329, 18.087], [9.027, 5.469, 23.852], [5.218, 5.466, 22.325], [4.126, 5.509, 18.596], [6.588, 1.969, 23.796], [5.392, 9.035, 20.158], [8.05, 1.028, 15.388], [1.794, 10.641, 16.52], [2.877, 7.144, 18.06], [9.357, 0.216, 22.043], [1.383, 0.216, 21.853], [6.632, 0.216, 21.843], [9.448, 8.947, 18.35], [10.468, 5.47, 22.328], [7.53, 9.011, 13.624], [1.408, 0.332, 13.537], [8.717, 3.672, 17.233], [2.555, 1.167, 14.954], [8.264, 2.509, 13.18], [1.531, 3.48, 15.617], [8.859, 6.008, 16.368], [5.263, 5.697, 20.187], [10.448, 0.812, 10.722], [8.862, 0.422, 18.789], [6.162, 1.932, 10.978], [6.74, 7.387, 15.867], [5.239, 0.468, 14.987], [6.82, 4.473, 15.494], [2.792, 7.391, 15.2], [9.115, 9.901, 14.724], [3.45, 9.343, 16.47]]}, "run_times": ["melt and quench of 2 cells with the learned potential PET-MAD, 64 runs (161 atoms): 2,143 to 4,355 s each on 4 vCPUs (AMD EPYC, Intel Xeon).", "r²SCAN relaxation, 127 runs (161 atoms): 105 to 1,159 s each on 16 vCPUs (AMD EPYC, Intel Xeon).", "HSE06 single point, 4 runs (161 atoms): 403 to 1,160 s each on 16 vCPUs (AMD EPYC, Intel Xeon)."]}